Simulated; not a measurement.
{"formula": "K2UZrO6", "space_group": "Fm-3m", "property": "band gap", "method": {"name": "HSE06, without phonons or spin–orbit coupling, but for the values that name the coupling", "program": "dft", "known_error": "In our three tests on gaps that end in an empty f level, HSE06 without spin–orbit coupling lay 0 to 1.1 eV above the measured optical gap."}, "notes": ["The change that spin–orbit coupling makes to the gap is from HSE06 made self-consistent with it."], "values": {"band_gap_eV": 3.87, "gap_type": "direct", "valence_top_at": "Γ", "conduction_bottom_at": "Γ", "least_direct_gap_eV": 3.87, "band_gap_with_spin_orbit_eV": 3.57, "gap_type_with_spin_orbit": "indirect", "least_direct_gap_with_spin_orbit_eV": 3.64}, "structure": {"cell": {"a": 8.379}, "sites": [["K", "8c", 0.25, 0.25, 0.25], ["U", "4a", 0, 0, 0], ["Zr", "4b", 0.5, 0.5, 0.5], ["O", "24e", 0.249, 0, 0]], "relaxed_in": "r²SCAN", "starting_structure": "a calculated one from the Alexandria database"}, "ground_state": {"method": "r²SCAN", "program": "dft", "energy_above_hull_meV_per_atom": 0, "band_gap_eV": 2.33, "band_gap_with_spin_orbit_eV": 2.03, "magnetic_order": "none"}, "run_times": {"this_property": ["HSE06 single point with band energies, 2 runs (10 atoms, bands at 2 k-points): 13 s (3×3×3 k-mesh) and 37 s (4×4×4 k-mesh) on 16 vCPUs (Intel Xeon).", "HSE06+SOC single point with band energies (10 atoms, 3×3×3 k-mesh, bands at 2 k-points): 31 s on 16 vCPUs (AMD EPYC).", "Together these used 22 vCPU-minutes."]}}